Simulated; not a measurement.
{"formula": "ZnFe2O4", "space_group": "Fd-3m", "property": "the elastic constants, and the bulk, shear and Young's moduli", "method": {"name": "small strains, starting from the crystal as relaxed in PBE+D3", "program": "our DFT code", "run_in": "PBE+D3", "as_run": ["Our DFT code strained the relaxed crystal, in PBE+D3."], "in_general": "The cell is strained slightly along each independent direction, its atoms are relaxed, and the elastic constants are read from the stresses, in the ground state's own method and magnetic order. The moduli are Hill's means for a dense polycrystal at 0 K. They say how a perfect crystal gives at first, and nothing of when it yields or breaks. Our DFT code, VASP or ABINIT gives the forces and stresses, and our own scripts fit the constants to them. Outside our DFT code they also relax the atoms, and they correct VASP's stress for its cutoff."}, "notes": ["Our DFT code strained the relaxed crystal, in PBE+D3."], "structure": {"origin_choice": 2, "cell": {"a": 8.445}, "sites": [["Zn", "8a", 0.125, 0.125, 0.125], ["Fe", "16d", 0.5, 0.5, 0.5], ["O", "32e", 0.2606, 0.2606, 0.2606]], "relaxed_in": "PBE+D3", "starting_structure": "a measured one from the Crystallography Open Database"}, "values": {"bulk_modulus_in_GPa": 160, "shear_modulus_in_GPa": 57, "Young's_modulus_in_GPa": 153}, "notes_on_the_results": {"notes": ["Elastic constants in GPa (atoms relaxed under strains of about 1%, averaged over magnetic domains): C₁₁ = 210, C₁₂ = 135, C₄₄ = 75.7.", "A polycrystal, by Hill's mean: bulk modulus 160 GPa, shear modulus 57.0 GPa, Young's modulus 153 GPa, Poisson's ratio 0.34."]}, "run_times": {"this_calculation": ["Our DFT code, PBE+D3 relaxation in a fixed cell for the elastic constants, 5 runs (28 atoms, 1,152 k-points, spin-polarised): from 3.3 min (2 steps) to 36 min (7 steps) on 16 vCPUs, summing to 2.1 h."]}}